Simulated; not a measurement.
{"formula": "Ca4Y3ScSe8", "space_group": "R-3m", "property": "plasma frequency and Fermi velocity", "method": {"name": "r²SCAN", "program": "The DFT code and BoltzTraP2 26.3.1", "known_error": "In our tests on 28 metals, its plasma frequencies missed the measured ones by 13% in the median and were mostly too high, most of all in the magnets Fe and FeSn, at 1.7 and 2.6 times the measured."}, "notes": ["BoltzTraP2 interpolated the bands from 3281 irreducible k-points. The sums over the Fermi surface are at 300 K, without spin–orbit coupling. The plasma frequency is Drude's, unscreened. All electrons are taken to have one mean free path λ, which isn't calculated. Correlations that make electrons heavier are left out."], "structure": {"cell": {"a": 8.147, "c": 20.302}, "sites": [["Ca", "3a", 0, 0, 0], ["Ca", "9e", 0.5, 0, 0], ["Y", "9d", 0.5, 0, 0.5], ["Sc", "3b", 0, 0, 0.5], ["Se", "6c", 0, 0, 0.249], ["Se", "18h", 0.1634, 0.8366, 0.5805]], "relaxed_in": "r²SCAN", "starting_structure": "a calculated one from the Alexandria database"}, "values": {"plasma_frequency_eV": 3.95, "rms_fermi_velocity_1e5_m_per_s": 6.05, "resistivity_times_mean_free_path_1e-16_ohm_m2": 20.0, "lowest_plasma_frequency_eV": 3.16, "highest_plasma_frequency_eV": 4.29, "resistivity_times_mean_free_path_along_best_axis_1e-16_ohm_m2": 17.3, "resistivity_times_mean_free_path_along_worst_axis_1e-16_ohm_m2": 29.4}, "ground_state": {"method": "r²SCAN", "program": "dft", "energy_above_hull_meV_per_atom": 30, "magnetic_order": "none"}, "notes_on_the_results": {"notes": ["The plasma frequency is 4.29 eV in the ab plane and 3.16 along c, with a root mean square of 3.95. On their own k-mesh, these sums have 0.40 states per eV and atom at the Fermi level.", "The resistivity times λ is 17.3 × 10⁻¹⁶ Ω m² in the ab plane and 29.4 along c, with a harmonic mean of 20.0."]}, "run_times": {"this_property": ["r²SCAN single point with band energies, 12 runs (16 atoms, 5×5×5 k-mesh): from 7 s (bands at 32 k-points) to 2.3 min (bands at 1,156 k-points) on 16 vCPUs, summing to 11 min.", "BoltzTraP2, band interpolation and Boltzmann transport, 5 runs (16 atoms, 6 bands): from 3 s (32 irreducible k-points) to 10 s (1,156 irreducible k-points) on 4 vCPUs, summing to 29 s.", "BoltzTraP2, band interpolation and Boltzmann transport (16 atoms, 6 bands, 3,281 irreducible k-points): 37 s on 32 vCPUs (AMD EPYC).", "Together these used 3.3 vCPU-hours."]}}